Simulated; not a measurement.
{"formula": "Fe3Ni2Rh3", "space_group": "Immm", "property": "Bader charges", "method": {"name": "r²SCAN, with Bader's analysis of the density", "program": "our DFT code", "known_error": "In our tests on over 100 crystals, our DFT code's and VASP's mean charges of an element differed by 0.01 e in the median, and by about 0.3 e at most, in perchlorates, where our DFT code's match a calculation with all the electrons."}, "notes": ["Sites are numbered by element in the order of the structure's list, and are given only where an element's atoms differ by 0.05 e or more.", "A Bader charge is not an oxidation state: in a salt it's usually smaller, and in an alloy it also counts how the atoms share the space.", "Our own script averages the atoms' charges, and gives any maximum of the density on a bond between two like atoms of a non-metal or metalloid to those atoms.", "Electrons between the atoms, as in an electride, count as an atom's unless the density has a maximum there.", "The remaining notes are on the crystal's structure and ground state.", "r²SCAN puts the magnetic metals Cr, Fe and Co too low in energy beside many of their compounds, so one that has been made can seem unstable, most of all where that element is among its competing phases.", "r²SCAN can give a metal moments that are too large, or that the real one lacks, and can choose the wrong order."], "caution": "The crystal's structure or ground state is in some doubt; see the notes after the results.", "values": {"mean_charges_e": {"Fe": 0.66, "Ni": -0.08, "Rh": -0.61}, "charges_of_unlike_sites_e": {"Fe1": 0.7, "Fe2": 0.63}, "mean_basin_volumes_Å3": {"Fe": 10.1, "Ni": 11.5, "Rh": 16.1}}, "structure": {"cell": {"a": 3.052, "b": 4.107, "c": 16.224}, "sites": [["Fe", "2a", 0, 0, 0], ["Fe", "4j", 0.5, 0, 0.3669], ["Ni", "4i", 0, 0, 0.2565], ["Rh", "2c", 0.5, 0.5, 0], ["Rh", "4j", 0.5, 0, 0.1276]], "relaxed_in": "r²SCAN", "starting_structure": "a calculated one from the Alexandria database"}, "ground_state": {"method": "r²SCAN", "program": "our DFT code", "energy_above_hull_meV_per_atom": 38, "magnetic_order": "ferromagnetic"}, "notes_on_the_results": {"notes": ["The remaining notes are on the crystal's structure and ground state.", "The crystal's relaxation moved far from the starting structure.", "The ground state leaves out spin–orbit coupling, which is strong on Rh, and can change or remove the moments, and with them the order and any gap."]}, "run_times": {"this_property": ["Our DFT code, r²SCAN single point with Bader charges (8 atoms, 960 k-points, spin-polarised): 58 s on 16 vCPUs (AMD EPYC)."]}}